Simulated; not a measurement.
{"formula": "K2SrMgSb2", "space_group": "Pmc2_1", "property": "Bader charges", "method": {"name": "r²SCAN+rVV10, with Bader's analysis of the density", "program": "our DFT code", "known_error": "In our tests on over 100 crystals, our DFT code's and VASP's mean charges of an element differed by 0.01 e in the median, and by about 0.3 e at most, in perchlorates, where our DFT code's match a calculation with all the electrons."}, "notes": ["A Bader charge is not an oxidation state: in a salt it's usually smaller, and in an alloy it also counts how the atoms share the space.", "Our own script averages the atoms' charges, and gives any maximum of the density on a bond between two like atoms of a non-metal or metalloid to those atoms.", "The values leave out spin–orbit coupling.", "The remaining notes are on the crystal's structure and ground state.", "Without spin–orbit coupling, a narrow gap in r²SCAN+rVV10 of a compound of Sb, Te, Hg or Tl can be too wide as well as too narrow.", "With spin–orbit coupling a gap in r²SCAN+rVV10 is usually too narrow, so it needn't be nearer the real one than the gap without."], "values": {"mean_charges_e": {"K": 0.72, "Sr": 1.39, "Mg": 1.48, "Sb": -2.16}, "mean_basin_volumes_Å3": {"K": 23.7, "Sr": 21.7, "Mg": 8.9, "Sb": 60.9}}, "structure": {"cell": {"a": 4.988, "b": 9.792, "c": 8.183}, "sites": [["K", "2a", 0, 0.1589, 0], ["K", "2b", 0.5, 0.0773, 0.3103], ["Sr", "2a", 0, 0.4534, 0.3335], ["Mg", "2b", 0.5, 0.325, 0.6796], ["Sb", "2a", 0, 0.1895, 0.5894], ["Sb", "2b", 0.5, 0.3917, 0.0458]], "relaxed_in": "r²SCAN+rVV10", "starting_structure": "a calculated one, made by putting other elements into a structure from the Materials Project or the Crystallography Open Database and relaxing it with the learned potential PET-OMat"}, "ground_state": {"method": "r²SCAN+rVV10", "program": "our DFT code", "energy_above_hull_meV_per_atom": 2, "magnetic_order": "none"}, "run_times": {"this_property": ["Our DFT code, r²SCAN+rVV10 single point with Bader charges (12 atoms, 108 k-points): 60 s on 4 vCPUs (Intel Xeon)."]}}